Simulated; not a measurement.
{"formula": "Sr2RuO4", "space_group": "I4/mmm", "property": "relaxed structure and ground state", "method": {"name": "PBEsol", "program": "dft", "in_general": "The crystal is relaxed with density functional theory in a plane-wave PAW code, using PBEsol, a GGA functional, with spin. DFT starts from a learned potential's guess (PET-MAD or PET-OMat) where that lies near the starting structure, and from the starting structure too where the guess goes far. A few collinear magnetic orders are tried wherever a moment survives, and the relaxation keeps the starting symmetry unless such an order lowers it. All this is at 0 K, for perfectly ordered crystals, without zero-point energy, spin–orbit coupling, a Hubbard U or long-range dispersion forces."}, "values": {"volume_Å3_per_atom": 13.29, "density_g_per_cm3": 6.07, "formation_energy_eV_per_atom": -2.194, "band_gap_eV": 0.0, "magnetic_order": "none"}, "structure": {"cell": {"a": 3.829, "c": 12.686}, "sites": [["Sr", "4e", 0, 0, 0.3526], ["Ru", "2a", 0, 0, 0], ["O", "4c", 0, 0.5, 0], ["O", "4e", 0, 0, 0.1627]], "relaxed_in": "PBEsol", "starting_structure": "a measured one from the Crystallography Open Database", "before_relaxation": {"space_group": "I4/mmm", "cell": {"a": 3.871, "c": 12.702}, "sites": [["Sr", "4e", 0, 0, 0.3538], ["Ru", "2a", 0, 0, 0], ["O", "4c", 0, 0.5, 0], ["O", "4e", 0, 0, 0.163]]}}, "measured": ["Measured at an unlisted temperature: a = 3.871 Å and c = 12.702 Å (Miwa et al., Journal of the European Ceramic Society, 2007; COD 1542588). The relaxed volume is 2.3% smaller. In the measured cell, the relaxed fractional coordinates put every atom within 0.02 Å of its measured place."], "notes_on_the_results": {"notes": ["Relaxed Sr₂RuO₄: space group I4/mmm, 7 atoms in the primitive cell, 13.29 Å³ per atom, 6.07 g/cm³", "Neighbours: Sr has 9 O (1 at 2.41, 4 at 2.68 and 4 at 2.71 Å). Ru has 6 O (4 at 1.91 and 2 at 2.06 Å) [RuO₆ octahedron]. O1 has 2 Ru at 1.91 Å (180° apart) and 4 Sr at 2.68 Å. O2 has 1 Ru at 2.06 Å and 5 Sr (1 at 2.41 and 4 at 2.71 Å). The shortest Sr–Ru distance is 3.29 Å, Sr–Sr 3.74 Å and Ru–Ru 3.83 Å.", "Formation energy: −2.194 eV per atom, from fcc Sr (space group Fm-3m), hcp Ru (space group P6_3/mmc) and O₂ molecules.", "Magnetism: no moments.", "This is the lowest state found from five collinear starts. On the structure relaxed from parallel spins, rougher runs with fewer k-points give the states these energies in meV per Ru, by the share of Ru–Ru pairs that are opposed: all at 6.90 Å (0.3 μB on Ru), −3.5; no moments, 0. With each relaxed and with the full k-points, none of them keeps its moments.", "Band gap (PBEsol): none, so it is a metal. The density of states at the Fermi level, averaged over about 0.1 eV, is 0.49 per eV per atom."]}, "run_times": {"this_calculation": ["PBEsol single point, 13 runs: from 2 s (7 atoms, 243 k-points, light settings) to 27 s (14 atoms, 128 k-points, spin-polarised, light settings) on 4 vCPUs (Intel Xeon), summing to 2.4 min.", "PBEsol relaxation, 3 runs (7 atoms): from 20 s (972 k-points, 5 steps) to 2.1 min (400 k-points, spin-polarised, 7 steps) on 4 vCPUs, summing to 4.1 min.", "PBEsol relaxation (14 atoms, 486 k-points, 5 steps): 32 s on 16 vCPUs (Intel Xeon).", "PBEsol single point with band energies (7 atoms, 512 k-points, bands at 210 k-points): 7 s on 4 vCPUs (AMD EPYC).", "Together these used 35 vCPU-minutes."]}}